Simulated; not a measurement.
{"formula": "C6H6Cl2FeN2S2", "space_group": "C2/c", "property": "band gap", "method": {"name": "HSE06, without phonons or spin–orbit coupling", "program": "dft", "known_error": "In our tests on 44 magnetic insulators of 3d metals, HSE06 missed the measured gap, mostly an edge of absorption, by 0.7 eV on average, and was usually too wide."}, "notes": ["Whether the gap is direct is judged in the zone of the magnetic cell, which is twice as large as the crystal's primitive cell and folds its bands.", "Excitations within a partly filled d shell can absorb light far below this gap.", "The remaining notes are on the crystal's structure and ground state.", "r²SCAN+rVV10 can choose the wrong magnetic order, or give one to a crystal that really has none."], "values": {"band_gap_eV": 3.0, "gap_type": "direct", "least_direct_gap_eV": 3.0}, "structure": {"cell": {"a": 17.632, "b": 3.615, "c": 14.731, "beta": 95.48}, "sites": [["Fe", "4e", 0, 0.0394, 0.25], ["C", "8f", 0.0854, 0.1281, 0.0789], ["C", "8f", 0.1652, 0.0657, 0.6942], ["C", "8f", 0.2143, 0.0572, 0.6283], ["N", "8f", 0.092, 0.0394, 0.1659], ["H", "8f", 0.0331, 0.2259, 0.0428], ["H", "8f", 0.1788, 0.1486, 0.7643], ["H", "8f", 0.2257, 0.376, 0.3662], ["S", "8f", 0.1674, 0.0855, 0.0275], ["Cl", "8f", 0.064, 0.4632, 0.8468]], "relaxed_in": "r²SCAN+rVV10", "starting_structure": "a measured one from the Crystallography Open Database"}, "ground_state": {"method": "r²SCAN+rVV10", "program": "dft", "energy_above_hull_meV_per_atom": 281, "band_gap_eV": 1.07, "magnetic_order": "antiferromagnetic"}, "notes_on_the_results": {"notes": ["The remaining notes are on the crystal's structure and ground state.", "Its volume ends 5% smaller than in the measured structure from which it began. The calculation leaves out thermal and zero-point expansion."]}, "run_times": {"this_property": ["HSE06 single point with band energies (76 atoms, 9 k-points, bands at 7 k-points, spin-polarised): 4.6 min on 32 vCPUs (AMD EPYC)."]}}